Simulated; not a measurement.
{"formula": "CoTi2O5", "space_group": "Cmcm", "property": "relaxed structure and formation energy", "method": {"name": "r²SCAN+U (U = 2.3 eV on Co and 1.4 eV on Ti)", "program": "dft", "known_error": "On oxides and halides with a U in our tests, it missed measured formation enthalpies by 0.03 eV per atom and volumes by 1% on average. Its competing phases and elements may have used any of our builds. Put on one zero, their energies agreed within 0.13 meV per atom in nine of ten, but about one magnetic run in fifty ended in another state."}, "notes": ["A learned potential took the relaxation's first steps, and DFT finished it. No distortion of lower symmetry was looked for, except any that an order of spins or orbitals brings, so the crystal may be unstable against one.", "The hull is built from a list of measured and predicted phases of these elements, in the same method. Most of those were relaxed by a learned potential and then loosely by DFT, which in a few left the potential's cell as it was.", "The energies of the metals with a U, and of O₂, F₂ and Cl₂, each have a shift that is fitted to measured formation enthalpies.", "A label such as O1 counts that element's sites, in the structure's order.", "The formation energy is relative to Co's fitted energy, Ti's fitted energy and O₂'s fitted energy.", "The relaxed crystal is itself among the listed phases, one from the Materials Project.", "Its gap is called direct or indirect in the zone of the magnetic cell, which is twice as large as the crystal's primitive cell and folds its bands.", "In our tests on oxides, the gap in r²SCAN with a U missed measured ones by 0.5 eV on average, and was about as often too wide as too narrow.", "r²SCAN+U can choose the wrong magnetic order, or give one to a crystal that really has none."], "caution": "Some of these results are doubtful; see the notes after them.", "values": {"formation_energy_eV_per_atom": -2.81, "energy_above_hull_meV_per_atom": 0, "band_gap_eV": 2.38, "gap_is_direct": false, "least_direct_gap_eV": 2.4, "density_g_per_cm3": 4.24, "volume_Å3_per_atom": 11.48, "magnetic_order": "antiferromagnetic", "kind_of_order_is_decided_in_this_method": true, "net_moment_μB_per_formula_unit": 0.0, "dimensions_of_bonding": 3, "is_polar": false, "nearest_neighbours_Å": {"Ti–O": 1.81, "Co–O": 1.98}, "neighbours": {"Co": "6 O (2 at 1.98, 2 at 2.08 and 2 at 2.27 Å)", "Ti": "6 O at 1.81 to 2.18 Å [TiO₆ octahedron, uneven bonds, angles 76 to 105°]", "O1": "2 Ti at 2.01 Å and 2 Co at 2.08 Å", "O2": "2 Ti at 1.81 and 2.00 Å and 1 Co at 1.98 Å", "O3": "3 Ti (2 at 1.93 and 1 at 2.18 Å, the nearest two 149° apart) and 1 Co at 2.27 Å"}, "shortest_distances_of_other_pairs_Å": {"Ti–Ti": 2.94, "Co–Ti": 3.13, "Co–Co": 3.72}, "lowest_mixture_of_other_formulas": [{"formula": "CoTiO3", "space_group": "R-3", "share_of_atoms": 0.625, "formation_energy_eV_per_atom": -2.507, "structure_is_from": "the Materials Project"}, {"formula": "TiO2", "space_group": "I4_1/amd", "share_of_atoms": 0.375, "formation_energy_eV_per_atom": -3.301, "structure_is_from": "the Materials Project"}], "energy_above_that_mixture_meV_per_atom": -5}, "structure": {"cell": {"a": 3.725, "b": 9.754, "c": 10.114}, "sites": [["Co", "4c", 0, 0.1906, 0.25], ["Ti", "8f", 0, 0.1337, 0.5673], ["O", "4c", 0, 0.786, 0.25], ["O", "8f", 0, 0.0466, 0.1114], ["O", "8f", 0, 0.3137, 0.0599]], "relaxed_in": "r²SCAN+U (U = 2.3 eV on Co and 1.4 eV on Ti)", "before_relaxation": {"source": "a calculated one from the Materials Project", "space_group": "Cmcm", "cell": {"a": 3.732, "b": 9.701, "c": 10.064}, "sites": [["Co", "4c", 0, 0.1906, 0.25], ["Ti", "8f", 0, 0.1345, 0.5674], ["O", "4c", 0, 0.783, 0.25], ["O", "8f", 0, 0.0472, 0.1128], ["O", "8f", 0, 0.3142, 0.0603]]}}, "notes_on_the_results": {"notes": ["Through its 6 O, Co shares edges with 6 Ti, and corners with 2 Co (Co–O–Co 127°) and 2 Ti. Through its 6 O, Ti shares edges with 3 Co and 3 Ti, and corners with 1 Co and 3 Ti (Ti–O–Ti 134 to 149°).", "The TiO₂ in the mixture lies 8 meV per atom below its usual form, which is in space group P4_2/mnm (COD 9001681).", "Another structure of this formula, one from the Materials Project in space group P1, lies 14 meV per atom above the crystal.", "Occupations of the d shells' natural orbitals, out of 1 for each spin, with U = 2.3 eV on Co and 1.4 eV on Ti: Co, majority 1.00, 0.99 × 4 and minority 0.99 × 2, 0.11, 0.10, 0.07; Ti, majority 0.30, 0.28, 0.20, 0.17, 0.15 and minority 0.29, 0.28, 0.20, 0.15 × 2.", "The electrons with a U may settle in several states, and this is the lowest that a search found in this cell."]}, "run_times": {"relaxation_and_ground_state": ["The learned potential PET-OMat, first guess at the structure, which DFT may not use (16 atoms): 7 s on 4 vCPUs (Intel Xeon).", "r²SCAN+U single point, 17 runs: from 7 s (16 atoms, 48 k-points, light settings) to 74 s (16 atoms, 240 k-points, spin-polarised) on 4 vCPUs, summing to 6.8 min.", "r²SCAN+U single point, 3 runs (32 atoms, 54 k-points, spin-polarised, light settings): 17 to 22 s each on 16 vCPUs (AMD EPYC), summing to 58 s.", "r²SCAN+U search for the lowest filling of the orbitals, 2 runs (spin-polarised, light settings): 43 s (32 atoms, 8 k-points) and 98 s (16 atoms, 12 k-points) on 4 vCPUs.", "r²SCAN+U relaxation (16 atoms, 48 k-points, spin-polarised, 6 steps): 21 s on 4 vCPUs (AMD EPYC 9R45).", "r²SCAN+U relaxation (32 atoms, 36 k-points, spin-polarised, 6 steps): 46 s on 16 vCPUs (Intel Xeon).", "r²SCAN+U single point with band energies, 2 runs (32 atoms, 120 k-points, spin-polarised): 4 s (bands at 15 k-points) and 4 s (bands at 76 k-points) on one H100 GPU.", "r²SCAN+U single point with band energies (32 atoms, 120 k-points, bands at 26 k-points, spin-polarised): 2.9 min on 4 vCPUs (Intel Xeon Platinum 8175M).", "Together these used 78 vCPU-minutes and 8 s of an H100."]}}